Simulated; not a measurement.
{"formula": "Pb2TeO5", "space_group": "C2/c", "property": "effective masses", "method": {"name": "r²SCAN without spin–orbit coupling or phonons, as the bare bands' conductivity masses, averaged over each edge's carriers at 300 K", "program": "The DFT code and BoltzTraP2 26.3.1", "known_error": "In our tests against HSE06 with spin–orbit coupling, r²SCAN's mean masses were 8% off for the electrons of 12 semiconductors and 13% off for the holes of nine, which were mostly too light."}, "notes": ["A carrier's mass is the harmonic mean over directions.", "The distance to the next band is the least at one k-point, among the states within 0.1 eV of the edge.", "Spin–orbit coupling on its heavy atoms can change the masses markedly.", "Coordinates of k are in the reciprocal axes of the conventional cell.", "The remaining notes are on the crystal's structure and ground state.", "The gap in r²SCAN is typically 20 to 30% too narrow, by our tests.", "With spin–orbit coupling a gap in r²SCAN is usually too narrow, so it needn't be nearer the real one than the gap without."], "values": {"electron_mass_mₑ": 0.5, "electron_masses_by_direction_mₑ": {"along b": 0.41, "at 9° from the normal to the ab plane": 0.45, "at 9° from a": 0.75}, "electron_density_of_states_mass_mₑ": 0.79, "effective_density_of_conduction_states_at_300_K_per_cm3": 1.7e+19, "conduction_bottom_at": "near k = (1, 0.32, 0)", "distance_to_the_next_conduction_band_eV": 0.43, "hole_mass_mₑ": 1.6, "hole_masses_by_direction_mₑ": {"at 17° from the normal to the bc plane": 1.1, "along b": 1.6, "at 17° from c": 3.1}, "hole_density_of_states_mass_mₑ": 3.1, "effective_density_of_valence_states_at_300_K_per_cm3": 1.4e+20, "valence_top_at": "near k = (0.23, 0, 0.41)", "distance_to_the_next_valence_band_eV": 0.0}, "structure": {"cell": {"a": 13.126, "b": 5.762, "c": 7.564, "beta": 123.87}, "sites": [["Pb", "8f", 0.1587, 0.4906, 0.0026], ["Te", "4a", 0, 0, 0], ["O", "4e", 0, 0.1247, 0.25], ["O", "8f", 0.0553, 0.2978, 0.6282], ["O", "8f", 0.165, 0.1102, 0.1303]], "relaxed_in": "r²SCAN", "starting_structure": "a measured one from the Crystallography Open Database"}, "ground_state": {"method": "r²SCAN", "program": "dft", "energy_above_hull_meV_per_atom": 0, "magnetic_order": "none"}, "notes_on_the_results": {"notes": ["The remaining notes are on the crystal's structure and ground state.", "The crystal's relaxation began in space group Cc with 16 atoms in the primitive cell, and ended within 0.03 Å of the higher symmetry of space group C2/c."]}, "run_times": {"this_property": ["r²SCAN single point with band energies, 5 runs (16 atoms, 45 k-points): from 13 s (bands at 69 k-points) to 29 s (bands at 320 k-points) on 16 vCPUs, summing to 1.9 min.", "r²SCAN single point with band energies (16 atoms, 45 k-points, bands at 1 k-point): 12 s on 4 vCPUs (Intel Xeon).", "BoltzTraP2, band interpolation and Boltzmann transport (16 atoms, 6 bands, 570 irreducible k-points): 9 s on 4 vCPUs (AMD EPYC).", "Together these used 31 vCPU-minutes."]}}